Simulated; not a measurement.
{"material": "amorphous SiO₂/largely crystalline HfO₂ with an oxide layer of 75% Li and 25% Mo", "family": "dipole layers between amorphous silica and largely crystalline hafnia", "design": {"dopant": "Mo", "codopant": "Li", "share": 75}, "added_cations_1e14_per_cm2": {"Li": 5.44, "Mo": 1.81}, "method": "Learned potentials made this structure. NEP89 quenched the two films, and PET-MAD relaxed them, and then, with every mass set to 25 u, melted the middle of the stack at 5000 K, held it at 3200 K for 4.5 ps, cooled it to 1400 K in 9 ps and then to 100 K, and relaxed it. r²SCAN at 500 eV (PAW, Γ point, dipole correction) then relaxed it for up to 12 steps, towards 0.12 eV/Å. Atoms tagged 0 stayed where the potentials put them, and those tagged 2 moved as one body. The undoped stacks' and crystalline oxides' values were calculated beforehand in the DFT code, with the same PAW files. A threshold shift is the vacuum step of a blank, which is the same stack with a layer of HfO₂, less this stack's.", "check_against_measurements": "This method missed its check: for six elements, differences between mean shifts were 0.32 V off, where 0.25 was allowed and predicting no change gives 0.44. That supports a large change's direction, and not its size. The other quantities are unchecked. No measured shift was compared for Li. No measured shift was compared for Mo.", "limits": "There is no silicon channel, gate metal or fixed charge, and the layer was put at the interface by hand. The potentials have no explicit long-range electrostatics. PET-MAD's energies favour large dipoles more than r²SCAN's do, so it probably exaggerates differences between layers. The slab's free faces can set its gap. The melt's height is fixed by an assumed volume for each oxide, which the added thickness mostly repeats.", "note": "This is one small glass. Its step scatters from glass to glass by 0.6 to 1.2 V, depending on the layer, so only the mean of many is a prediction. A state's shares are as the DFT code divides it among the atoms, and another division would give other shares.", "zero_of_the_shifts": "The blank only adds HfO₂ to HfO₂, which should shift nothing, yet its vacuum step lies 0.26 ± 0.05 V from that of the stack with no layer, for an unknown cause. So the zero of these shifts is unsure by about that much, and those from the blank were mostly more negative than the measured ones.", "threshold_shift_of_all_cells_V": {"mean": -0.818, "standard_error": 0.082, "cells": 128, "mean_from_the_stack_with_no_layer": -0.553}, "r2SCAN": {"vacuum_step_hafnia_less_silica_eV": -0.012, "slab_gap_eV": 2.924, "highest_filled_state_shares": {"O": 0.95, "Si": 0.0, "Hf": 0.05, "Li": 0.01, "Mo": 0.0}, "lowest_empty_state_shares": {"O": 0.39, "Si": 0.0, "Hf": 0.03, "Li": 0.01, "Mo": 0.57}, "threshold_shift_V": -1.912, "largest_force_left_eV_per_angstrom": 0.089, "dopants": {"Li": {"effective_coordination_number": 3.24, "oxygen_bond_angstrom": 1.992, "share_of_its_oxygens_on_Si": 0.3, "share_of_its_oxygens_on_Hf": 0.55}, "Mo": {"effective_coordination_number": 3.94, "oxygen_bond_angstrom": 1.781, "share_of_its_oxygens_on_Si": 0.0, "share_of_its_oxygens_on_Hf": 0.5}}, "Si_O_Si_bridges": 46, "oxygens_on_one_Si": 4, "O_O_bonds": 0}, "structure_from_the_learned_potentials": {"cell_angstrom": [10.5, 10.5, 28.0], "elements": "O O O O O Si O Si O O O O Si O Si O Si O Si O O O O Si O Si Si Si O Si O O O Si O Si Si O Si Si O O Si O O Si O Si O O O O O O O Si Si O O O O Si O O O O O O Si O O Si O O O O Hf O Hf Hf Hf Hf O O O O O O O Hf O O O O O O Hf O Hf Hf O O O O O O Hf O O O O Hf O Hf O O O Hf O Hf O O O O Hf O O O O O Hf Hf Hf O O Hf Hf O O Hf O Hf Hf Hf O O O Li Li Li O O Li O Li O O Mo O Li Mo", "tags": "11101000101010011001111111101001000111111101001000110011101000000100001011211122222121222121112122121111212211212121222222112212221211111211211211111111111111111", "positions_angstrom": [[5.201, 10.237, 10.533], [2.277, 7.952, 9.942], [5.388, 6.048, 11.124], [7.817, 4.798, 7.87], [10.322, 3.946, 12.044], [1.522, 1.25, 6.119], [5.402, 3.393, 7.613], [4.64, 0.647, 6.25], [4.41, 1.279, 12.492], [2.52, 8.545, 5.299], [3.792, 4.764, 9.587], [1.077, 5.396, 6.6], [4.406, 0.536, 9.328], [9.558, 6.74, 7.831], [8.636, 4.002, 6.714], [9.462, 0.928, 9.205], [1.771, 9.039, 11.128], [3.071, 0.876, 6.005], [10.462, 2.067, 8.472], [2.974, 9.772, 11.817], [0.862, 8.395, 12.308], [7.585, 6.688, 9.731], [3.956, 1.962, 9.978], [9.368, 5.082, 11.418], [10.127, 1.344, 11.7], [9.73, 8.176, 12.289], [4.524, 10.191, 12.063], [1.106, 8.886, 6.016], [7.745, 4.913, 11.617], [4.436, 5.568, 5.618], [0.708, 10.421, 5.556], [0.624, 2.838, 9.744], [4.964, 9.688, 5.616], [10.241, 6.297, 6.412], [1.336, 2.779, 5.513], [7.63, 7.326, 13.946], [4.034, 5.187, 11.144], [9.152, 9.332, 11.251], [3.661, 2.347, 11.541], [9.896, 0.148, 10.596], [2.768, 5.88, 11.747], [9.651, 5.068, 9.808], [2.011, 4.146, 6.146], [0.858, 10.052, 10.277], [1.316, 8.785, 7.643], [4.153, 4.334, 8.098], [2.08, 2.502, 11.868], [5.995, 3.208, 6.088], [0.04, 7.7, 5.634], [4.352, 5.691, 7.238], [9.752, 6.604, 11.806], [9.058, 8.223, 13.775], [7.597, 3.036, 5.983], [9.241, 5.176, 5.744], [3.047, 10.227, 9.068], [0.553, 2.644, 11.356], [6.945, 6.326, 11.197], [9.753, 3.099, 7.455], [7.165, 7.417, 12.348], [5.626, 4.54, 5.224], [3.855, 8.33, 7.538], [4.02, 8.399, 5.908], [4.667, 7.1, 5.172], [5.421, 1.825, 5.484], [1.115, 1.322, 7.664], [4.976, 9.285, 13.264], [2.792, 3.655, 7.499], [5.012, 0.698, 7.834], [2.661, 8.774, 8.56], [3.067, 4.83, 5.104], [4.432, 3.746, 11.846], [8.626, 5.834, 8.799], [0.936, 3.005, 17.55], [6.123, 3.236, 18.757], [2.334, 2.104, 22.895], [5.292, 4.656, 14.281], [4.234, 9.337, 18.713], [6.144, 8.574, 18.653], [7.584, 8.502, 22.468], [2.332, 5.916, 21.373], [0.584, 8.503, 22.471], [0.584, 3.251, 22.47], [7.584, 7.029, 21.08], [5.991, 0.297, 15.396], [0.583, 9.753, 20.886], [9.475, 0.568, 19.231], [0.584, 1.78, 21.08], [5.835, 7.357, 22.894], [0.584, 4.503, 20.887], [4.814, 8.885, 15.265], [9.332, 9.796, 22.841], [0.499, 0.516, 17.062], [2.41, 5.315, 19.246], [7.989, 5.797, 14.277], [9.333, 2.104, 22.894], [9.2, 3.338, 18.732], [4.084, 8.502, 22.471], [7.583, 1.779, 21.08], [5.608, 1.65, 17.527], [5.833, 5.915, 21.372], [5.741, 3.115, 16.152], [3.118, 7.814, 14.959], [5.794, 5.746, 19.27], [3.174, 2.505, 15.61], [2.333, 7.355, 22.896], [9.22, 8.682, 18.353], [5.833, 0.666, 21.37], [9.334, 7.355, 22.895], [5.661, 0.464, 19.251], [0.946, 5.737, 17.03], [4.082, 4.501, 20.889], [0.557, 9.494, 18.555], [7.583, 9.752, 20.884], [2.302, 7.284, 16.843], [4.082, 9.752, 20.887], [4.341, 7.982, 17.101], [2.331, 9.797, 22.844], [2.333, 0.666, 21.371], [0.584, 7.03, 21.081], [9.334, 0.667, 21.369], [5.833, 2.106, 22.895], [5.833, 4.547, 22.846], [7.568, 0.954, 17.506], [9.348, 5.786, 19.27], [7.583, 3.251, 22.471], [4.084, 1.779, 21.081], [8.982, 3.322, 16.032], [4.083, 7.028, 21.084], [7.581, 4.502, 20.887], [2.33, 4.546, 22.847], [7.629, 4.642, 18.802], [9.334, 5.916, 21.371], [7.693, 9.804, 18.811], [2.363, 8.311, 18.708], [7.377, 0.081, 12.912], [2.327, 1.5, 17.388], [4.283, 4.433, 18.838], [9.333, 4.545, 22.844], [2.241, 0.432, 19.122], [9.451, 1.862, 17.42], [5.834, 9.797, 22.843], [0.496, 4.705, 18.684], [7.328, 4.27, 15.435], [4.084, 3.251, 22.471], [7.264, 2.66, 13.917], [2.568, 4.899, 14.57], [8.939, 0.559, 15.198], [1.642, 6.146, 10.316], [6.024, 6.955, 17.682], [2.64, 6.608, 13.531], [4.033, 0.133, 17.077], [6.554, 7.922, 14.99], [6.162, 3.702, 12.768], [3.914, 5.16, 16.892], [10.217, 9.608, 15.647], [7.22, 5.43, 17.028], [3.761, 2.591, 18.256], [7.404, 0.907, 14.38], [0.892, 8.585, 16.676], [0.409, 4.29, 15.856], [3.926, 4.145, 15.365]]}, "structure_after_r2SCAN": {"cell_angstrom": [10.5, 10.5, 28.0], "elements": "O O O O O Si O Si O O O O Si O Si O Si O Si O O O O Si O Si Si Si O Si O O O Si O Si Si O Si Si O O Si O O Si O Si O O O O O O O Si Si O O O O Si O O O O O O Si O O Si O O O O Hf O Hf Hf Hf Hf O O O O O O O Hf O O O O O O Hf O Hf Hf O O O O O O Hf O O O O Hf O Hf O O O Hf O Hf O O O O Hf O O O O O Hf Hf Hf O O Hf Hf O O Hf O Hf Hf Hf O O O Li Li Li O O Li O Li O O Mo O Li Mo", "tags": "11101000101010011001111111101001000111111101001000110011101000000100001011211122222121222121112122121111212211212121222222112212221211111211211211111111111111111", "positions_angstrom": [[5.383, 10.375, 10.515], [2.264, 8.007, 9.949], [5.489, 6.145, 11.059], [7.817, 4.798, 7.87], [10.473, 4.084, 12.009], [1.522, 1.25, 6.119], [5.402, 3.393, 7.613], [4.64, 0.647, 6.25], [4.397, 1.32, 12.468], [2.52, 8.545, 5.299], [3.869, 4.775, 9.598], [1.077, 5.396, 6.6], [4.469, 0.569, 9.345], [9.558, 6.74, 7.831], [8.636, 4.002, 6.714], [9.578, 0.888, 9.232], [2.042, 9.146, 11.161], [3.071, 0.876, 6.005], [10.462, 2.067, 8.472], [3.384, 9.49, 11.895], [1.115, 8.396, 12.265], [7.654, 6.749, 9.728], [3.979, 1.996, 9.951], [9.458, 5.152, 11.38], [10.186, 1.504, 11.707], [9.991, 8.234, 12.176], [4.799, 10.28, 12.082], [1.106, 8.886, 6.016], [7.844, 5.003, 11.633], [4.436, 5.568, 5.618], [0.708, 10.421, 5.556], [0.662, 2.873, 9.703], [4.964, 9.688, 5.616], [10.241, 6.297, 6.412], [1.336, 2.779, 5.513], [7.985, 7.421, 13.873], [4.166, 5.233, 11.141], [9.434, 9.33, 11.098], [3.75, 2.434, 11.514], [10.098, 0.25, 10.655], [3.007, 5.969, 11.892], [9.613, 5.006, 9.771], [2.011, 4.146, 6.146], [1.176, 10.363, 10.566], [1.316, 8.785, 7.643], [4.153, 4.334, 8.098], [2.175, 2.652, 11.833], [5.995, 3.208, 6.088], [0.04, 7.7, 5.634], [4.352, 5.691, 7.238], [9.98, 6.678, 11.628], [9.327, 8.359, 13.622], [7.597, 3.036, 5.983], [9.241, 5.176, 5.744], [3.142, 10.182, 9.133], [0.65, 2.761, 11.322], [7.035, 6.405, 11.206], [9.753, 3.099, 7.455], [7.31, 7.485, 12.351], [5.626, 4.54, 5.224], [3.855, 8.33, 7.538], [4.02, 8.399, 5.908], [4.667, 7.1, 5.172], [5.421, 1.825, 5.484], [1.115, 1.322, 7.664], [5.514, 9.614, 13.302], [2.792, 3.655, 7.499], [5.012, 0.698, 7.834], [2.661, 8.774, 8.56], [3.067, 4.83, 5.104], [4.602, 3.784, 11.807], [8.626, 5.834, 8.799], [1.949, 3.404, 17.548], [7.151, 3.682, 18.62], [3.356, 2.576, 22.82], [5.823, 4.883, 14.015], [5.193, 9.758, 18.688], [7.132, 9.031, 18.512], [8.606, 8.974, 22.393], [3.354, 6.388, 21.298], [1.605, 8.975, 22.396], [1.606, 3.724, 22.395], [8.606, 7.501, 21.005], [6.942, 0.517, 15.311], [1.605, 10.226, 20.811], [10.482, 1.042, 19.164], [1.606, 2.253, 21.006], [6.856, 7.829, 22.819], [1.606, 4.976, 20.813], [5.508, 9.258, 15.326], [10.353, 10.268, 22.767], [1.482, 0.928, 16.969], [3.429, 5.822, 19.115], [8.549, 5.933, 14.068], [10.354, 2.576, 22.819], [10.185, 3.814, 18.647], [5.106, 8.974, 22.396], [8.604, 2.251, 21.005], [6.62, 2.076, 17.465], [6.855, 6.388, 21.297], [6.662, 3.476, 16.014], [3.861, 8.125, 15.049], [6.804, 6.198, 19.158], [4.079, 2.763, 15.508], [3.355, 7.827, 22.822], [10.209, 9.107, 18.437], [6.854, 1.138, 21.295], [10.355, 7.827, 22.821], [6.674, 0.912, 19.172], [1.82, 6.113, 16.984], [5.103, 4.974, 20.814], [1.532, 9.932, 18.56], [8.605, 10.225, 20.81], [3.191, 7.628, 16.969], [5.103, 10.224, 20.812], [5.21, 8.335, 17.153], [3.353, 10.269, 22.77], [3.354, 1.139, 21.296], [1.606, 7.502, 21.006], [10.355, 1.139, 21.294], [6.855, 2.578, 22.82], [6.854, 5.02, 22.772], [8.595, 1.371, 17.363], [10.353, 6.242, 19.196], [8.605, 3.723, 22.396], [5.105, 2.252, 21.006], [10.025, 3.561, 15.872], [5.105, 7.5, 21.009], [8.603, 4.975, 20.812], [3.352, 5.019, 22.772], [8.628, 5.146, 18.717], [10.356, 6.388, 21.297], [8.668, 10.243, 18.735], [3.307, 8.764, 18.775], [7.876, 0.352, 12.664], [3.316, 1.898, 17.334], [5.294, 4.871, 18.746], [10.355, 5.017, 22.769], [3.268, 0.876, 19.071], [10.48, 2.295, 17.426], [6.856, 10.269, 22.769], [1.474, 5.115, 18.647], [8.326, 4.431, 15.361], [5.105, 3.723, 22.397], [8.081, 2.878, 13.823], [3.195, 5.159, 14.711], [9.827, 0.603, 14.741], [1.524, 6.524, 11.105], [6.969, 7.393, 17.472], [3.335, 6.856, 13.656], [4.987, 0.478, 16.987], [7.052, 8.011, 15.028], [6.658, 3.719, 12.753], [4.907, 5.525, 16.786], [11.266, 10.072, 15.649], [8.281, 5.722, 16.863], [4.774, 3.015, 18.152], [8.237, 1.079, 14.157], [1.81, 8.958, 16.749], [1.502, 4.684, 15.764], [4.695, 4.456, 15.296]]}, "run_times": ["melt and quench of 2 cells with the learned potential PET-MAD, 64 runs (161 atoms): 2,026 to 5,312 s each on 4 vCPUs (AMD EPYC, Intel Xeon).", "r²SCAN relaxation, 128 runs (161 atoms): 101 to 1,311 s each on 16 vCPUs (AMD EPYC, Intel Xeon).", "HSE06 single point, 4 runs (161 atoms): 416 to 1,036 s each on 16 vCPUs (AMD EPYC, Intel Xeon)."]}